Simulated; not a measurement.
{"step": "COH* → CO* + H*", "face": "Al₃Sc(111)", "about": "Part of a network of reactions for the thermal atomic layer deposition of Al3Sc on itself. The slab was cut from the crystal at rev-vdW-DF2's lattice (a = 4.094 Å), and is 7.3 Å thick, with its lowest 50% of atoms held and Al and Sc outermost. In rev-vdW-DF2 it had the lowest surface energy of 9 endings of 5 low-index faces that aren't polar, each in its smallest cell, at chemical potentials midway between those of the film's equilibria with its two neighbouring solids. In rev-vdW-DF2's tests of this slab with Cl, CO and an adatom, a finer k-mesh than the energies' moved an energy of adsorption by up to 0.03 eV (2.3%), a wider cell (where the site was the same) by 0.04 eV (2.8%), and more held layers by 0.11 eV (7.6%), where the percentages are of those energies' mean size.", "method": "Plane-wave PAW DFT in our DFT code. rev-vdW-DF2 made the structures and vibrations, from starts that learned potentials proposed, and r²SCAN+rVV10, optB88-vdW and RPBE are single points on those structures. optB88-vdW is close kin to rev-vdW-DF2, so their agreement shows little, and RPBE has no dispersion, so it binds large fragments too weakly. A star marks what is adsorbed. Each fragment is alone in its cell on a clean face, where a film that grows is crowded and rough. Energies are electronic, with no zero-point energy unless they say so. The slab is Al48Sc16, with its lowest 32 atoms held, in a cell of 1.16 nm² by 22.5 Å, with a dipole correction. Its k-mesh is 2×2 shifted for structures and 3×3 shifted for energies, which are extrapolated from a Gaussian smearing of 0.2 eV. Each energy had a search for lower electronic states. rev-vdW-DF2's also tested for a magnet, and the other methods have spin only where it found one. Wavenumbers are with the slab held still, so by the reduced mass the stretch of a bond to one of its atoms is too low, by up to about half where that atom is much the lighter. Reactants and products are each at their lowest found, and apart, from runs that aren't among those timed here. Atoms count as bonded within 1.22 times the sum of their covalent radii plus 0.1 Å, and hollows of different stacking aren't told apart.", "search": "The learned potential PET-MAD began 18 scans and 40 guesses with the bonds half made, and refined the lowest, which it also tried at 24 other places. Another learned potential climbed from 32 copies of the lowest tops. DFT tried 2 of the lowest paths, and a lower one may exist. Moves between sites and conformers are taken to be faster than the step. One calculator jumped between all these structures, which is the likely cause of any warning on its trajectory's energy.", "known_errors": ["Against 15 barriers of small molecules on Ru, Rh, Ir and NiAl, derived from measurements (three are those of functionals that match molecular beams, one of them RPBE), the mean absolute error was 0.41 eV (46% of the mean size) in rev-vdW-DF2, 0.50 (55%) in r²SCAN+rVV10, 0.35 (39%) in optB88-vdW and 0.16 (18%) in RPBE. On average rev-vdW-DF2 put the 7 from the gas 0.56 eV (77%) too low, the 5 splittings on the surface 0.29 eV (31%) too low and the 3 recombinations 0.28 eV (22%) too high. In rev-vdW-DF2, 29 differences between them of over 0.2 eV (0.87 on average) were 58% off, and 86% had the right sign. So rev-vdW-DF2 missed our pass mark (0.2 eV and 25%, with differences under 50% off and 85% right in sign). RPBE met it. Trends between faces are barely tested. No measured case had a halogen, a precursor or a large ligand, or was on Mo or a silicide.", "A random 162 steps were searched again on PET-MAD alone, about three times as hard and from another seed. In rev-vdW-DF2 its top was over 0.1 eV lower (about 14% of a typical barrier) in 24, and that much higher in 11. Only 10 of the lower ones were converged saddles that lead to the products, and those were at most 0.5 eV lower.", "As a test of the program alone, VASP made r²SCAN+rVV10 single points on the same structures for 1099 steps of smaller fragments without spin. Its barriers differed from our DFT code's by a mean 0.004 eV (0.6% of their mean size), and by at most 0.03."], "outcome": "The top is a saddle that was converged on DFT's forces, with a negative curvature along its mode. DFT relaxations from its two sides gave the structures before and after it. Those could stop at 0.05 eV/Å, so either may be a shelf and no true minimum.", "top_above_the_reactants_eV": {"rev-vdW-DF2": 0.55, "r²SCAN+rVV10": 0.63, "optB88-vdW": 0.58, "RPBE": 0.59, "range": "0.08 eV, 14% of their mean size (0.08 eV without RPBE)"}, "reaction_energy_eV": {"rev-vdW-DF2": -0.99, "r²SCAN+rVV10": -0.95, "optB88-vdW": -1.01, "RPBE": -1.19, "range": "0.24 eV, 23% of their mean size (0.06 eV without RPBE)", "signs": "agree"}, "rates": {"about": "By transition-state theory, at kT/h over the highest in free energy of the top and the two sides, with no tunnelling, diffusion or count of equivalent paths. Where two fragments meet, a constant is per site, and is to be multiplied by both coverages. The adsorbate's atoms vibrate harmonically on a rigid slab, with imaginary modes and those under 50 cm⁻¹ raised to that, which understates the entropy of what is loosely bound.", "°C": [200, 300, 400], "forward": {"rev-vdW-DF2_zero_point_change_to_the_top_eV": -0.18, "rev-vdW-DF2_prefactor_over_the_top_at_300_°C_per_s": "7.3e+12", "log10_rate_constant_per_s": {"rev-vdW-DF2": [8.8, 9.6, 10.1], "r²SCAN+rVV10": [8.0, 8.9, 9.6], "optB88-vdW": [8.5, 9.3, 9.9], "RPBE": [8.5, 9.3, 9.9], "range": [0.8, 0.7, 0.5], "range_without_RPBE": [0.8, 0.7, 0.5]}}, "backward": {"rev-vdW-DF2_zero_point_change_to_the_top_eV": -0.04, "rev-vdW-DF2_prefactor_over_the_top_at_300_°C_per_s": "4.1e+11", "log10_rate_constant_per_s": {"rev-vdW-DF2": [-4.4, -1.6, 0.4], "r²SCAN+rVV10": [-4.8, -1.9, 0.1], "optB88-vdW": [-5.0, -2.1, 0.0], "RPBE": [-6.8, -3.6, -1.3], "range": [2.4, 2.0, 1.7], "range_without_RPBE": [0.6, 0.5, 0.4]}}}, "in_rev-vdW-DF2": {"apart": {"COH*": "C to 2 Al and 1 Sc; O to 1 Sc", "CO*": "C to 1 Sc", "H*": "H to 2 Al and 1 Sc"}, "along_the_path": {"before": {"eV_against_the_top_on_the_structures_mesh": -0.58, "parting_O2–H3_Å": 0.98, "bonded": "C to 2 Al and 1 Sc; O to 1 Sc"}, "top": {"eV_against_the_top_on_the_structures_mesh": 0.0, "parting_O2–H3_Å": 1.29, "bonded": "C to 2 Al and 1 Sc; O to 1 Sc; H to 1 Sc"}, "after": {"eV_against_the_top_on_the_structures_mesh": -1.22, "parting_O2–H3_Å": 2.73, "bonded": "C to 2 Al and 1 Sc; O to 1 Sc; H to 2 Al and 1 Sc"}}, "at_the_top": {"bonds_to_the_slab_Å": {"C1–Al(s)": [2.0, 2.02], "C1–Sc(s)": [2.3], "O2–Sc(s)": [2.21], "H3–Sc(s)": [2.13]}, "own_bonds_Å": {"C1–O2": 1.34}, "bader_charge_e": -1.95, "bader_charges_e": {"C1": -0.86, "O2": -1.04, "H3": -0.06}, "work_function_eV": {"clean": 4.43, "with_it": 4.65}, "d_band_centre_of_the_bonded_atoms_when_clean_eV": 1.95, "largest_move_of_a_slab_atom_Å": 0.24, "wavenumbers_cm-1": "1443i 225 266 322 426 489 838 1113 1231", "structure_Å": "C1 0.00 0.00 1.22; O2 -0.23 1.12 1.91; H3 -1.29 1.69 1.45; Sc(s) 0.12 1.85 -0.14; Al(s) -1.41 -0.74 0.00; Al(s) 1.63 -0.65 0.22"}}, "run_times": ["a search for a fragment's poses with the learned potential PET-MAD (67 atoms): 114 s on 16 vCPUs (AMD EPYC).", "a search for a step's saddles with the learned potential PET-MAD (67 atoms): 390 s on 16 vCPUs (Intel Xeon).", "rev-vdW-DF2 search for a saddle and its ends in our DFT code, with the learned potential PET-MAD choosing the steps (67 atoms): 289 s on 16 vCPUs (AMD EPYC).", "rev-vdW-DF2 relaxation of a slab in our DFT code (64 atoms): 17 s on 16 vCPUs (AMD EPYC).", "rev-vdW-DF2 single point on a slab in our DFT code, with a search for lower electronic states, 3 runs (64 to 67 atoms): 12 to 213 s each on 16 vCPUs (AMD EPYC, Intel Xeon).", "r²SCAN+rVV10 single point on a slab in our DFT code, with a search for lower electronic states, 2 runs (64 to 67 atoms): 69 to 191 s each on 16 vCPUs (AMD EPYC, Intel Xeon).", "optB88-vdW single point on a slab in our DFT code, with a search for lower electronic states, 2 runs (64 to 67 atoms): 29 to 68 s each on 16 vCPUs (AMD EPYC, Intel Xeon).", "RPBE single point on a slab in our DFT code, with a search for lower electronic states, 2 runs (64 to 67 atoms): 25 to 26 s each on 16 vCPUs (AMD EPYC, Intel Xeon).", "searches for saddles and their ends with a learned potential, and not DFT (67 atoms): 14 s on one shared H100.", "rev-vdW-DF2 force constants of an adsorbate by finite differences in our DFT code (67 atoms): 110 s on 16 vCPUs (AMD EPYC)."]}